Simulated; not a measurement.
{"material": "amorphous Ti₆₂Nb₂₄Lu₁₄ oxide", "nominal_atomic_percent": {"Lu": 4.59, "Nb": 7.87, "O": 67.21, "Ti": 20.33}, "how_its_cells_were_made": "The learned potential PET-MAD-S 1.6 cooled 6 melts of about 99 atoms (starting temperature 3100 to 3900 K) at 67 to 85 K/ps, with its pressure corrected to DFT's, to 45% of their starting temperature, and then to 300 K in a few ps. VASP, in r²SCAN+rVV10 without spin, then relaxed each glass's atoms and volume at 0 K. Springs kept the hot anions from pairing. So fast a quench leaves more disorder than a real glass has, and the composition may really crystallise or unmix.", "cell": "Number 4 of 5. One cell's values scatter about the glass's.", "atoms_in_the_cell": {"Lu": 5, "Nb": 7, "O": 65, "Ti": 20}, "structure": {"method": "A learned potential's quench, last relaxed in r²SCAN+rVV10 by our DFT code.", "cubic_cell_side_angstrom": 10.398, "positions_angstrom": {"Lu": [[7.69, 3.47, 1.23], [9.98, 9.74, 7.9], [4.37, 3.52, 0.17], [7.58, 9.03, 0.96], [10.04, 1.06, 0.89]], "Nb": [[7.37, 7.86, 4.05], [8.09, 6.36, 9.38], [3.11, 7.24, 4.74], [7.14, 1.0, 3.52], [7.03, 1.14, 9.28], [9.73, 2.74, 8.2], [2.8, 1.91, 2.57]], "O": [[6.73, 7.56, 9.89], [1.73, 10.31, 7.43], [5.27, 5.1, 3.51], [3.33, 8.88, 5.99], [6.24, 2.3, 0.04], [4.26, 6.45, 6.18], [4.34, 1.87, 1.69], [2.84, 0.14, 3.56], [1.59, 6.14, 7.85], [6.96, 9.51, 3.04], [8.06, 4.7, 3.1], [5.96, 4.86, 0.86], [1.05, 8.75, 9.21], [6.48, 2.73, 3.11], [8.92, 4.76, 8.04], [2.05, 0.41, 0.89], [2.15, 5.59, 4.83], [1.0, 6.14, 0.25], [10.29, 9.35, 1.92], [6.11, 0.59, 5.06], [0.69, 8.05, 6.63], [8.44, 10.16, 9.46], [8.61, 1.45, 4.47], [4.54, 7.65, 0.75], [9.12, 7.57, 0.41], [3.5, 5.47, 1.5], [2.11, 3.23, 1.26], [3.53, 7.37, 8.94], [8.63, 5.09, 0.17], [3.13, 3.75, 6.78], [8.72, 2.29, 9.88], [9.93, 6.22, 5.41], [1.98, 8.02, 1.38], [0.7, 3.74, 9.43], [5.97, 10.04, 10.22], [6.9, 6.32, 5.09], [0.45, 10.13, 5.01], [9.25, 7.28, 8.18], [9.85, 3.15, 1.54], [5.8, 0.92, 7.76], [0.25, 5.55, 2.44], [9.84, 1.42, 6.93], [3.56, 9.76, 8.96], [0.58, 4.01, 6.94], [4.18, 7.41, 3.38], [8.02, 0.91, 1.7], [3.19, 2.2, 8.96], [5.44, 3.61, 8.39], [3.19, 4.98, 9.51], [6.82, 7.19, 2.34], [8.06, 4.19, 5.6], [5.72, 3.44, 5.9], [3.89, 0.98, 6.22], [6.72, 5.91, 7.83], [7.75, 2.49, 7.78], [0.69, 1.31, 2.89], [9.25, 7.41, 3.37], [8.59, 8.79, 5.4], [1.53, 8.13, 3.9], [0.19, 3.58, 4.37], [0.45, 1.13, 9.22], [3.08, 3.16, 3.93], [5.92, 8.54, 5.3], [1.61, 1.87, 5.54], [5.66, 8.6, 7.7]], "Ti": [[2.3, 0.14, 5.67], [5.23, 10.04, 6.37], [0.65, 4.29, 0.9], [5.0, 8.56, 9.57], [2.31, 0.67, 9.33], [7.14, 4.12, 7.16], [2.24, 8.37, 8.01], [6.57, 4.23, 4.31], [5.84, 7.07, 6.57], [0.03, 1.55, 4.58], [0.1, 7.3, 1.53], [1.67, 9.54, 2.33], [2.9, 6.63, 0.25], [1.95, 3.82, 5.23], [4.63, 2.62, 7.19], [9.61, 5.09, 3.9], [10.26, 8.22, 4.95], [2.09, 4.37, 8.26], [5.24, 6.13, 1.97], [10.28, 6.0, 7.19]]}}, "density": {"method": "The volume that VASP's r²SCAN+rVV10 gave after the learned potential's quench.", "known_error": "It was 4% from the measured density (root mean square) in 45 oxide glasses and dense films.", "g_per_cm3": 5.2}, "thermal_conductivity": {"method": "Calculated by the harmonic theory of Allen and Feldman, in r²SCAN+rVV10 without spin, by our plane-wave PAW DFT code. That relaxed the cell's atoms again at its volume, to 0.003 eV/Å, and found its force constants by perturbation theory, at 500 eV and Γ. They were interpolated to 4×4×4 wavevectors, with the long-ranged forces of the Born charges. A mode's diffusivity sums its couplings to the others by the heat flux, and we gave that sum's delta function a Gaussian's standard deviation of 1.2 meV, which is four spacings of the lower half of the modes. The modes have Bose–Einstein statistics, and the structure is frozen at every temperature. Anharmonicity, the long free paths of sound waves, any electrons' heat and a film's interfaces are left out.", "known_error": "It usually reads low, and it failed its check on films. For about 55 bulk oxide glasses at room temperature, it gave a median 0.8 of the measured value, and 0.65 to 1.1 for eight in ten. About a quarter of those were measured as diffusivities, which we multiplied by our own heat capacities. For 19 oxide and nitride films the median was 0.8 too, but that range was 0.5 to 1.6, and it predicted the changes between one laboratory's films no better than assuming none. In–Zn and In–Ga–Zn oxides read 0.45 to 0.75, and no oxide of Hf or Zr could be checked. Other temperatures are nearly unchecked, and the cold values can be much lower still, as Si₃N₄'s was at 100 K.", "cautions": ["Some of these results are doubtful; see the notes after them."], "at_300_k_w_per_m_k": 1.05, "along_x_y_and_z_at_300_k_w_per_m_k": [1.04, 1.13, 0.992], "by_temperature_w_per_m_k": {"100 K": 0.469, "150 K": 0.69, "200 K": 0.853, "250 K": 0.969, "300 K": 1.05, "400 K": 1.16, "500 K": 1.22, "600 K": 1.25}, "notes_on_the_results": {"cautions": ["In this cell, some interpolated modes away from Γ are imaginary, and are left out."]}}, "dielectric_response": {"method": "Perturbation theory in r²SCAN+rVV10 by our DFT code, on a shifted 2×2×2 mesh, with the ions' part from the harmonic modes at Γ. One soft mode can dominate that part in a cell.", "known_error": "These weren't themselves checked against measurements. In 356 oxide cells both constants were a median 2% above those of a method in VASP, whose static constant erred by about 25% against measured oxides. That one was 1.6 to 1.8 times too high for five of nine films with much La or Zr, and only 0.4 to 0.6 of the four highest measured constants, those of Nb₂O₅, SrTa₂O₆, LaLuO₃ and a bismuth borate.", "electronic_dielectric_constant": 5.34, "static_dielectric_constant": 27.1, "mean_born_charges_e": {"Lu": 4.08, "Nb": 6.12, "O": -2.58, "Ti": 5.21}}, "notes_on_the_results": {"remarks": ["One melt gave no relaxation. The relaxation stalled."]}, "run_times": ["r²SCAN+rVV10 relaxation, perturbation theory with a field and Allen–Feldman sums in our DFT code (97 atoms): 648 s on 16 vCPUs (AMD EPYC)."]}